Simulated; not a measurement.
{"formula": "SrLaAuSe2S", "space_group": "Cmcm", "property": "Mössbauer parameters", "of": {"nucleus": "197Au"}, "method": {"name": "r²SCAN+rVV10", "program": "dft", "known_error": "Those of linear gold(I) were 11 to 38% too small, and those of square-planar gold(III) up to 1.9 mm/s off, most of all where the measured one is near zero."}, "notes": ["Spin–orbit coupling is left out, which can move the gradients at and beside Au. In our tests it moved some heavy elements' by next to nothing, and Bi's in Bi₂Se₃ by over half.", "Where the asymmetry is near 1, the signs and Vzz's axis say little.", "The remaining notes are on the crystal's structure and ground state.", "The gap in r²SCAN+rVV10 is typically 20 to 30% too narrow, by our tests."], "values": {"sites": {"Au": {"isomer_shift_mm_per_s": null, "quadrupole_splitting_mm_per_s": -0.91, "Vzz_1e21_V_per_m2": -7.57, "asymmetry": 0.9, "Vzz_axis": "along c"}}}, "structure": {"cell": {"a": 4.209, "b": 13.619, "c": 10.739}, "sites": [["Sr", "4c", 0, 0.2572, 0.25], ["La", "4a", 0, 0, 0], ["Au", "4c", 0, 0.5266, 0.25], ["Se", "8f", 0, 0.3492, 0.5653], ["S", "4c", 0, 0.9156, 0.25]], "relaxed_in": "r²SCAN+rVV10", "starting_structure": "a calculated one from the Open Quantum Materials Database"}, "ground_state": {"method": "r²SCAN+rVV10", "program": "dft", "energy_above_hull_meV_per_atom": 78, "magnetic_order": "none"}, "notes_on_the_results": {"notes": ["The parameters are for atoms at rest. Velocities are for the γ ray of 77.3 keV. The splitting has the sign of eQVzz, for the ground level's tabulated quadrupole moment Q of +547 mb (Stone, IAEA, INDC(NDS)-0833, 2021).", "At Au the isomer shift comes out as −1.02 mm/s.", "By Löwdin's projections in the DFT code, Au's d orbitals hold 9.70 electrons, and dxy + dx²−y² − (dxz + dyz)/2 − dz² is +0.02, with z along the axis of Vzz. These counts move charge from anions to cations, so they compare only between sites with like neighbours, and to about 0.03 electron. A positive imbalance makes Vzz more positive, but uneven p orbitals, which aren't counted, often outweigh it.", "The isomer shift is against a source in Pt, from the density at the nucleus by a straight line that is fitted to the measured shifts of 12 sites. It misses those by nearly a fifth of their range, so the shift isn't given as a value."]}, "run_times": {"this_property": ["r²SCAN+rVV10 single point with electric field gradients (12 atoms, 144 k-points): 48 s on 4 vCPUs (Intel Xeon).", "r²SCAN+rVV10 single point (12 atoms, 144 k-points): 37 s on 4 vCPUs (AMD EPYC).", "Together these used 5.7 vCPU-minutes."]}}